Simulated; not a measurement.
{"molecule": "Ir(OMe)2", "what": "The cross section and rate for the ionisation of dimethoxoiridium by electrons, with its polarisability, in the gas", "formula": "C2H6IrO2", "ligands": {"OMe": "methoxo"}, "about": "Each species is calculated as one molecule in vacuum, in its lowest form found. Molecules are chosen to fill series, and some have never been made.", "series": ["The ions of M(OMe)2, in the gas", "The ions of IrX2, in the gas", "The ions of Ir(OMe)ₙ, in the gas"], "method": {"structure": "The lowest form found of the neutral, a doublet, from starts that the learned potential OrbMol-v2 proposed. It was relaxed in ωB97X-D3(BJ), in PySCF.", "cross_section": "The binary-encounter-Bethe (BEB) model of Kim and Rudd (Phys. Rev. A 50, 3954), a formula with no fitted constant, on the binding and kinetic energies of Hartree–Fock orbitals from PySCF 2.15.1. Those are in def2-TZVP. The level with the largest share (99%) of the orbital that ωB97X-D3(BJ)'s ion lacks is moved to ωB97M-V's vertical ionisation energy, as is any that lies above that, and the others keep Hartree–Fock's energies, which are often too deep. The rates depend strongly on those levels, so they're rougher than the peak. It's the total over all the ions that a collision gives, but leaves out excitation followed by autoionisation. Orbitals of like energies are listed together. Atoms beyond Ne have that basis uncontracted, and SBKJC core potentials, after Huo and Kim (Chem. Phys. Lett. 319, 576). Ionisation from those cores is left out.", "on_G₀W₀'s_levels": "The same sum, on ωB97X-D3(BJ)'s orbitals in that basis, with their binding energies from PySCF's G₀W₀ (density-fitted, by analytic continuation), and with no level moved. Each estimates a band of the photoelectron spectrum, without spin–orbit coupling, though beyond about 20 eV a real band often breaks up into satellites. Levels that DFT puts deeper than 40 eV only keep DFT's energies, and are marked so. A level's make-up is Löwdin's, in the free atoms' orbitals. Each spin has levels of its own, which only roughly stand for the ion's multiplets.", "dipole_and_polarisability": "ωB97M-V without its VV10 term, in PySCF, with all electrons in x2c-TZVPPall and diffuse functions. The polarisability is the electronic part alone, from the dipole in small static fields."}, "checks_against_measurements": ["On 1 measured peak cross section of a transition metal's compound, BEB on Hartree–Fock's levels is off by 0.30 Å² (2.0%), but that is too few to judge. BEB on G₀W₀'s levels is off by 9.7%.", "The rates, and the cross sections away from the peak, aren't checked.", "On 23 measured first photoelectron bands of transition metals' compounds (mostly closed shells), G₀W₀ is off by a mean of 0.25 eV (2.6%) and at most 0.7 eV, which passes the limit of 5% that was set beforehand. Their deeper levels aren't checked.", "On 16 measured polarisabilities (of hydrides, halides, three metallocenes and OsO4), ωB97M-V is off by a mean of 0.31 Å³ (3.6%), which passes the limit of 6% that was set beforehand, as do its trends. It had no case like this one, so this counts as unchecked."], "doubts": ["Some of these results are doubtful; see the notes after them."], "vertical_ionisation_energy_eV": {"ωB97M-V": 8.14, "PBE0-D3(BJ)": 8.0, "r²SCAN-D4": 7.93, "B2GP-PLYP-D3(BJ)": 8.04, "CCSD(T)": 8.2}, "Hartree–Fock_orbitals_[binding_eV,kinetic_eV,electrons]": [[9.2, 38.3, 1, "moved to the ionisation energy"], [9.6, 40.1, 1], [10.5, 71.1, 1], [10.9, 60.4, 1], [11.3, 59.6, 1], [11.5, 59.8, 1], [12.1, 56.3, 2], [12.2, 51.8, 1], [12.8, 51.7, 2], [13.6, 49.5, 1], [14.1, 46.0, 2], [14.3, 48.0, 1], [16.6, 54.5, 1], [16.9, 35.6, 3], [16.9, 47.0, 1], [17.2, 35.7, 1], [17.3, 38.7, 3], [18.1, 45.0, 1], [19.1, 49.5, 2], [24.9, 44.6, 2], [25.7, 43.4, 2], [36.0, 73.0, 2], [36.8, 70.9, 2], [66.1, 60.7, 2], [67.9, 60.4, 3], [69.8, 60.1, 1], [115.3, 45.9, 2], [306.9, 436.0, 4], [559.6, 794.4, 4]], "BEB_cross_section_Å²": {"10 eV": 0.206, "12 eV": 0.65, "15 eV": 1.95, "20 eV": 4.61, "30 eV": 8.93, "50 eV": 12.8, "70 eV": 13.8, "100 eV": 13.8, "200 eV": 11.4, "500 eV": 6.95, "1000 eV": 4.28}, "its_peak": {"eV": 83, "Å²": 13.9}, "BEB_rate_coefficient_for_Maxwellian_electrons_m³_per_s": {"kT = 2 eV": {"value": 3.9e-16, "with_the_methods'_highest_and_lowest_ionisation_energies": [3.8e-16, 4.2e-16]}, "kT = 3 eV": {"value": 2.8e-15, "with_the_methods'_highest_and_lowest_ionisation_energies": [2.8e-15, 2.9e-15]}, "kT = 5 eV": {"value": 1.7e-14, "with_the_methods'_highest_and_lowest_ionisation_energies": [1.7e-14, 1.8e-14]}, "kT = 10 eV": {"value": 9.1e-14, "with_the_methods'_highest_and_lowest_ionisation_energies": [9.1e-14, 9.2e-14]}}, "on_G₀W₀'s_levels": {"G₀W₀_levels_[binding_eV,kinetic_eV,electrons,make-up]": [[8.1, 38.0, 1, "46% Ir 6s, 45% Ir 5d"], [8.2, 72.2, 1, "56% Ir 5d, 36% O 2p"], [8.4, 37.6, 1, "49% Ir 6s, 43% Ir 5d"], [8.4, 56.8, 2, "97% Ir 5d"], [8.9, 58.0, 2, "98% Ir 5d"], [11.2, 55.2, 2, "72% O 2p"], [11.8, 54.2, 2, "57% O 2p"], [12.3, 54.1, 1, "56% O 2p"], [12.6, 47.8, 3, "34% O 2p, 25% Ir 5d"], [15.7, 55.4, 2, "57% O 2p, 22% C 2p"], [16.0, 35.9, 7, "44% C 2p, 29% O 2p"], [16.2, 40.9, 1, "37% O 2p, 33% C 2p"], [17.6, 49.9, 2, "41% O 2p, 24% C 2p"], [22.4, 47.1, 2, "36% C 2s, 31% H 1s"], [23.0, 45.9, 2, "36% C 2s, 26% H 1s"], [31.0, 73.1, 3, "69% O 2s"], [31.6, 72.1, 1, "66% O 2s"], [59.3, 61.0, 4, "100% Ir 5p", "DFT's"], [61.1, 60.3, 2, "97% Ir 5p", "DFT's"], [103.2, 46.9, 2, "99% Ir 5s", "DFT's"], [281.1, 435.6, 4, "99% C 1s", "DFT's"], [524.1, 793.9, 4, "100% O 1s", "DFT's"]], "BEB_cross_section_Å²": {"10 eV": 0.791, "12 eV": 1.86, "15 eV": 3.83, "20 eV": 7.29, "30 eV": 12.2, "50 eV": 16.2, "70 eV": 17.2, "100 eV": 16.8, "200 eV": 13.6, "500 eV": 8.16, "1000 eV": 4.99}, "its_peak": {"eV": 76, "Å²": 17.2}, "BEB_rate_coefficient_for_Maxwellian_electrons_m³_per_s": {"kT = 2 eV": 9.5e-16, "kT = 3 eV": 5.7e-15, "kT = 5 eV": 3e-14, "kT = 10 eV": 1.3e-13}, "agreement": "Its first level, at 8.09 eV, is 1% below ωB97M-V's vertical ionisation energy without its spin–orbit shift. Its peak is 23% above that on Hartree–Fock's levels, and its rate at kT = 3 eV is 104% above theirs."}, "in_ωB97M-V": {"dipole_moment_D": 2.13, "mean_polarisability_Å³": 12.1}, "atoms_in_ωB97X-D3(BJ)_Å": "Ir 0.000 0.000 0.000; C 1.439 -1.907 -1.845; O 1.264 -1.045 -0.741; H 0.527 -1.978 -2.440; H 2.254 -1.517 -2.460; H 1.716 -2.895 -1.469; C -2.653 1.374 0.426; O -1.313 1.021 0.689; H -3.266 1.055 1.272; H -2.709 2.462 0.334; H -3.013 0.904 -0.491", "notes_on_the_results": {"doubts": ["The quartet of Ir(OMe)2 lies too close to its doublet to be sure of its spin."]}, "run_times": ["ωB97X-D3(BJ) relaxations of a neutral species, with its vibrations, and its single points in four functionals and with spin–orbit coupling, and its ions at that structure, its Hartree–Fock orbitals and its dipole in small fields, in PySCF (11 atoms): 2,225 s on 8 vCPUs (AMD EPYC).", "ωB97X-D3(BJ) single points of a neutral and its cation, with the neutral's Hartree–Fock orbitals and G0W0 levels, in PySCF (11 atoms): 57 s on 4 vCPUs (AMD EPYC)."]}